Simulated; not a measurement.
{"material": "amorphous Ti₄₂Bi₃₃Nb₂₅ oxide", "nominal_atomic_percent": {"Bi": 11.15, "Nb": 8.45, "O": 66.22, "Ti": 14.19}, "how_its_cells_were_made": "The learned potential PET-MAD-S 1.6 cooled 6 melts of about 102 atoms (starting temperature 3500 to 4100 K) at 77 to 90 K/ps, with its pressure corrected to DFT's, to 45% of their starting temperature, and then to 300 K in a few ps. VASP, in r²SCAN+rVV10 without spin, then relaxed each glass's atoms and volume at 0 K. Springs kept the hot anions from pairing. So fast a quench leaves more disorder than a real glass has, and the composition may really crystallise or unmix.", "cells": 6, "density": {"method": "The volume that VASP's r²SCAN+rVV10 gave after the learned potential's quench.", "known_error": "It was 4% from the measured density (root mean square) in 45 oxide glasses and dense films.", "g_per_cm3": 5.97}, "thermal_conductivity": {"method": "Calculated by the harmonic theory of Allen and Feldman, in r²SCAN+rVV10 without spin, by our plane-wave PAW DFT code. That relaxed each cell's atoms again at its volume, to 0.003 eV/Å, and found its force constants by perturbation theory, at 500 eV and Γ. They were interpolated to 4×4×4 wavevectors, with the long-ranged forces of the Born charges. A mode's diffusivity sums its couplings to the others by the heat flux, and we gave that sum's delta function a Gaussian's standard deviation of 1 to 1.1 meV, which is four spacings of the lower half of the modes. The modes have Bose–Einstein statistics, and the structure is frozen at every temperature. Anharmonicity, the long free paths of sound waves, any electrons' heat and a film's interfaces are left out.", "known_error": "It usually reads low, and it failed its check on films. For about 55 bulk oxide glasses at room temperature, it gave a median 0.8 of the measured value, and 0.65 to 1.1 for eight in ten. About a quarter of those were measured as diffusivities, which we multiplied by our own heat capacities. For 19 oxide and nitride films the median was 0.8 too, but that range was 0.5 to 1.6, and it predicted the changes between one laboratory's films no better than assuming none. In–Zn and In–Ga–Zn oxides read 0.45 to 0.75, and no oxide of Hf or Zr could be checked. Other temperatures are nearly unchecked, and the cold values can be much lower still, as Si₃N₄'s was at 100 K.", "numerical_tests": "In tests on three to fourteen oxide cells each, other k-points, a higher cutoff or HSE06 moved the value at 300 K by under 2%. Twice the atoms moved Al₂O₃'s by 2%, and SiO₂'s by −1 ± 8%. VASP's force constants, with our own sum, agreed within 3% in two cells.", "cautions": ["Some of these results are doubtful; see the notes after them."], "at_300_k_w_per_m_k": 0.789, "its_standard_error_over_the_cells": 0.02, "by_cell_at_300_k_w_per_m_k": {"1": 0.776, "2": 0.79, "3": 0.717, "4": 0.802, "5": 0.795, "6": 0.853}, "thermal_diffusivity_at_300_k_mm2_per_s": 0.337, "by_temperature_w_per_m_k": {"100 K": 0.374, "150 K": 0.531, "200 K": 0.646, "250 K": 0.729, "300 K": 0.789, "400 K": 0.864, "500 K": 0.906, "600 K": 0.931}, "notes_on_the_results": {"cautions": ["In cells 2, 3 and 4, some interpolated modes away from Γ are imaginary, and are left out."]}}, "minimum_thermal_conductivity": {"method": "Cahill and Pohl's formula, for comparison, with the speeds of sound from Voigt's averages of VASP's r²SCAN+rVV10 elastic constants. For those a learned potential proposed how the ions follow a strain.", "known_error": "For about 75 oxides and nitrides, the value at 300 K was a median 1.0 times the measured one, and 0.7 to 1.6 for eight in ten. Such cells' Young's moduli average about a fifth under the measured ones, so the speeds are probably a tenth low.", "longitudinal_and_transverse_speeds_km_per_s": [4.38, 2.26], "at_300_k_w_per_m_k": 0.8, "at_high_temperature_w_per_m_k": 0.87}, "thermodynamics": {"method": "Our harmonic sums over the same r²SCAN+rVV10 modes of our DFT code, at constant volume.", "known_error": "They weren't checked against measurements. They leave out anharmonicity, expansion, the glass transition and the configurational entropy.", "heat_capacity_j_per_g_k": {"100 K": 0.171, "150 K": 0.251, "200 K": 0.313, "250 K": 0.359, "300 K": 0.392, "400 K": 0.435, "500 K": 0.459, "600 K": 0.474}, "vibrational_entropy_at_300_k_j_per_k_and_mole_of_atoms": 21.3, "zero_point_energy_mev_per_atom": 66.4}, "vibrations": {"method": "Our sums over the same harmonic r²SCAN+rVV10 modes and Allen–Feldman diffusivities of our DFT code, with the cells pooled. A participation ratio is 1 where all atoms share a mode's energy equally.", "known_error": "They weren't checked against measurements. In four cells of various glasses, VASP's wavenumbers agreed within about 5 cm⁻¹ (root mean square). So small a cell describes the lowest band poorly, and overstates a localised mode's participation ratio.", "columns": ["per cent of the modes", "their mean diffusivity in mm²/s", "per cent of the conductivity at 300 K", "their mean participation ratio at Γ", "per cent of the infrared intensity at Γ, by the Born charges of every cell"], "by_wavenumber_per_cm": {"0 to 50": [3.2, 0.571, 7.0, 0.1, 0.3], "50 to 100": [9.2, 0.338, 11.9, 0.17, 1.7], "100 to 150": [8.2, 0.352, 10.9, 0.37, 3.5], "150 to 200": [8.6, 0.358, 11.3, 0.42, 4.6], "200 to 250": [8.8, 0.352, 10.9, 0.42, 5.8], "250 to 300": [8.3, 0.355, 9.9, 0.43, 8.0], "300 to 350": [7.9, 0.347, 8.7, 0.42, 8.9], "350 to 400": [7.2, 0.313, 6.7, 0.39, 8.8], "400 to 450": [6.8, 0.287, 5.5, 0.34, 9.2], "450 to 500": [5.9, 0.271, 4.1, 0.31, 9.0], "500 to 550": [5.0, 0.269, 3.2, 0.28, 9.4], "550 to 600": [4.7, 0.277, 2.8, 0.27, 8.6], "600 to 650": [4.4, 0.294, 2.5, 0.27, 7.9], "650 to 700": [2.8, 0.292, 1.4, 0.26, 5.5], "700 to 750": [2.3, 0.341, 1.2, 0.25, 3.6], "750 to 800": [2.5, 0.299, 1.0, 0.22, 1.9], "800 to 850": [2.1, 0.235, 0.6, 0.16, 2.1], "850 to 900": [1.5, 0.139, 0.2, 0.1, 0.8], "900 to 950": [0.6, 0.1, 0.1, 0.06, 0.5]}}, "dielectric_response": {"method": "Perturbation theory in r²SCAN+rVV10 by our DFT code, on a shifted 2×2×2 mesh, with the ions' part from the harmonic modes at Γ. One soft mode can dominate that part in a cell, so these are medians over every cell.", "known_error": "These weren't themselves checked against measurements. In 356 oxide cells both constants were a median 2% above those of a method in VASP, whose static constant erred by about 25% against measured oxides. That one was 1.6 to 1.8 times too high for five of nine films with much La or Zr, and only 0.4 to 0.6 of the four highest measured constants, those of Nb₂O₅, SrTa₂O₆, LaLuO₃ and a bismuth borate.", "electronic_dielectric_constant": 5.42, "static_dielectric_constant": 33.7, "mean_born_charges_e": {"Bi": 4.64, "Nb": 6.24, "O": -2.69, "Ti": 5.13}}, "run_times": ["r²SCAN+rVV10 relaxation, perturbation theory with a field and Allen–Feldman sums in our DFT code, 6 runs (101 to 103 atoms): 587 to 773 s each on 16 vCPUs (AMD EPYC)."]}